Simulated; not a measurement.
{"step": "Hf(NH)F3* → HfF3* + NH*", "face": "HfN(100)", "about": "Part of a network of reactions for the thermal atomic layer deposition of HfN on itself. The slab was cut from the crystal at rev-vdW-DF2's lattice (a = 4.529 Å), and is 6.9 Å thick, with its lowest 50% of atoms held and Hf and N outermost. In rev-vdW-DF2 it had the lowest surface energy of 6 endings with the film's own formula, of 6 low-index faces that aren't polar, each in its smallest cell. In rev-vdW-DF2's tests of this slab with Cl, CO and an adatom, a finer k-mesh than the energies' moved an energy of adsorption by up to 0.02 eV (1.1%), a wider cell (where the site was the same) by 0.01 eV (0.6%), and more held layers by 0.07 eV (3.0%), where the percentages are of those energies' mean size. Its low work function can bring the program's warning of density in the vacuum, but 7.5 Å more vacuum moved the energies of NH₃, NH₂ and Br by at most 0.001 eV (0.1% of their binding). Vibrations are taken on a rigid slab, so by the reduced mass the stretch of a bond to one of its N, other than H's, can be a quarter or more too low.", "method": "Plane-wave PAW DFT in our DFT code. rev-vdW-DF2 made the structures and vibrations, from starts that learned potentials proposed, and r²SCAN+rVV10, optB88-vdW and RPBE are single points on those structures. optB88-vdW is close kin to rev-vdW-DF2, so their agreement shows little, and RPBE has no dispersion, so it binds large fragments too weakly. A star marks what is adsorbed. Each fragment is alone in its cell on a clean face, where a film that grows is crowded and rough. Energies are electronic, with no zero-point energy unless they say so. The slab is Hf40N40, with its lowest 40 atoms held, in a cell of 1.03 nm² by 25 Å, with a dipole correction. Its k-mesh is 2×2 shifted for structures and 3×3 for energies, which are extrapolated from a Gaussian smearing of 0.2 eV. Each energy had a search for lower electronic states. rev-vdW-DF2's also tested for a magnet, and the other methods have spin only where it found one. Wavenumbers are with the slab held still, so by the reduced mass the stretch of a bond to one of its atoms is too low, by up to about half where that atom is much the lighter. Reactants and products are each at their lowest found, and apart, from runs that aren't among those timed here. Atoms count as bonded within 1.22 times the sum of their covalent radii plus 0.1 Å, and hollows of different stacking aren't told apart.", "search": "The learned potential PET-MAD began 18 scans and 40 guesses with the bonds half made, and refined the lowest, which it also tried at 24 other places. Another learned potential climbed from 32 copies of the lowest tops. DFT tried 3 of the lowest paths, and a lower one may exist. Moves between sites and conformers are taken to be faster than the step. One calculator jumped between all these structures, which is the likely cause of any warning on its trajectory's energy.", "known_errors": ["Against 15 barriers of small molecules on Ru, Rh, Ir and NiAl, derived from measurements (three are those of functionals that match molecular beams, one of them RPBE), the mean absolute error was 0.41 eV (46% of the mean size) in rev-vdW-DF2, 0.50 (55%) in r²SCAN+rVV10, 0.35 (39%) in optB88-vdW and 0.16 (18%) in RPBE. On average rev-vdW-DF2 put the 7 from the gas 0.56 eV (77%) too low, the 5 splittings on the surface 0.29 eV (31%) too low and the 3 recombinations 0.28 eV (22%) too high. In rev-vdW-DF2, 29 differences between them of over 0.2 eV (0.87 on average) were 58% off, and 86% had the right sign. So rev-vdW-DF2 missed our pass mark (0.2 eV and 25%, with differences under 50% off and 85% right in sign). RPBE met it. Trends between faces are barely tested. No measured case had a halogen, a precursor or a large ligand, or was on Mo or a silicide.", "In all 26 whole reactions that were checked against tabulated enthalpies (of metal halides, carbonyls and RuO₄), all four methods put the way from the gaseous precursor to the film too far uphill, by a mean 1.6 to 1.9 eV a molecule (47% to 57% of the mean size). Their spread doesn't show this error, and how it's shared among the steps is unknown.", "A random 162 steps were searched again on PET-MAD alone, about three times as hard and from another seed. In rev-vdW-DF2 its top was over 0.1 eV lower (about 14% of a typical barrier) in 24, and that much higher in 11. Only 10 of the lower ones were converged saddles that lead to the products, and those were at most 0.5 eV lower.", "As a test of the program alone, VASP made r²SCAN+rVV10 single points on the same structures for 1099 steps of smaller fragments without spin. Its barriers differed from our DFT code's by a mean 0.004 eV (0.6% of their mean size), and by at most 0.03."], "outcome": "The top is a saddle that was converged on DFT's forces, with a negative curvature along its mode. DFT relaxations from its two sides gave the structures before and after it. Those could stop at 0.05 eV/Å, so either may be a shelf and no true minimum.", "top_above_the_reactants_eV": {"rev-vdW-DF2": 2.39, "r²SCAN+rVV10": 2.47, "optB88-vdW": 2.31, "RPBE": 2.12, "range": "0.35 eV, 15% of their mean size (0.16 eV without RPBE)"}, "reaction_energy_eV": {"rev-vdW-DF2": 1.93, "r²SCAN+rVV10": 1.91, "optB88-vdW": 1.82, "RPBE": 1.47, "range": "0.46 eV, 26% of their mean size (0.11 eV without RPBE)", "signs": "agree"}, "rates": {"about": "By transition-state theory, at kT/h over the highest in free energy of the top and the two sides, with no tunnelling, diffusion or count of equivalent paths. Where two fragments meet, a constant is per site, and is to be multiplied by both coverages. The adsorbate's atoms vibrate harmonically on a rigid slab, with imaginary modes and those under 50 cm⁻¹ raised to that, which understates the entropy of what is loosely bound.", "°C": [200, 300, 400], "forward": {"rev-vdW-DF2_zero_point_change_to_the_top_eV": -0.04, "rev-vdW-DF2_prefactor_over_the_top_at_300_°C_per_s": "6.0e+13", "log10_rate_constant_per_s": {"rev-vdW-DF2": [-11.3, -6.9, -3.8], "r²SCAN+rVV10": [-12.2, -7.6, -4.4], "optB88-vdW": [-10.5, -6.2, -3.2], "RPBE": [-8.5, -4.6, -1.8], "range": [3.7, 3.0, 2.6], "range_without_RPBE": [1.7, 1.4, 1.2]}}, "backward": {"rev-vdW-DF2_zero_point_change_to_the_top_eV": -0.02, "rev-vdW-DF2_prefactor_over_the_top_at_300_°C_per_s": "3.2e+12", "log10_rate_constant_per_s": {"rev-vdW-DF2": [7.8, 8.7, 9.3], "r²SCAN+rVV10": [6.8, 7.8, 8.5], "optB88-vdW": [7.4, 8.3, 9.0], "RPBE": [5.7, 6.9, 7.8], "range": [2.1, 1.8, 1.5], "range_without_RPBE": [1.0, 0.9, 0.8]}}}, "in_rev-vdW-DF2": {"apart": {"Hf(NH)F3*": "Hf to 4 Hf and 1 N; F to 1 Hf (×3); N to 1 Hf", "HfF3*": "Hf to 4 Hf and 1 N; F to 1 Hf (×2)", "NH*": "N to 1 Hf"}, "along_the_path": {"before": {"eV_against_the_top_on_the_structures_mesh": -2.23, "parting_Hf1–N5_Å": 1.99, "bonded": "Hf to 4 Hf and 1 N; F to 1 Hf (×2); N to 1 Hf"}, "top": {"eV_against_the_top_on_the_structures_mesh": 0.0, "parting_Hf1–N5_Å": 3.56, "bonded": "Hf to 4 Hf and 1 N; F to 1 Hf (×2); N to 2 Hf"}, "after": {"eV_against_the_top_on_the_structures_mesh": -0.19, "parting_Hf1–N5_Å": 3.99, "bonded": "Hf to 4 Hf and 1 N; F to 1 Hf (×2); N to 2 Hf"}}, "at_the_top": {"bonds_to_the_slab_Å": {"Hf1–N(s)": [2.27], "Hf1–Hf(s)": [3.05, 3.29, 3.33, 3.46], "F2–Hf(s)": [2.2], "F4–Hf(s)": [2.18], "N5–Hf(s)": [1.97, 2.6]}, "own_bonds_Å": {"Hf1–F2": 2.06, "Hf1–F3": 1.92, "Hf1–F4": 2.05, "N5–H6": 1.02}, "bader_charge_e": -1.48, "bader_charges_e": {"Hf1": 1.83, "F2": -0.78, "F3": -0.71, "F4": -0.77, "N5": -1.37, "H6": 0.33}, "work_function_eV": {"clean": 2.87, "with_it": 4.15}, "d_band_centre_of_the_bonded_atoms_when_clean_eV": 1.44, "largest_move_of_a_slab_atom_Å": 0.32, "wavenumbers_cm-1": "215i 52 77 94 101 119 141 157 242 314 325 336 419 433 605 623 656 3414", "structure_Å": "Hf1 0.00 0.00 2.29; F2 1.99 -0.53 2.14; F3 -0.34 -0.75 4.02; F4 -1.68 1.16 2.10; N5 0.82 3.43 1.81; H6 1.25 3.80 2.67; Hf(s) 2.27 -0.73 -0.03; Hf(s) -0.84 -1.84 0.00; Hf(s) 1.23 2.44 0.15; Hf(s) -1.89 1.32 -0.07; N(s) 0.22 0.34 0.05; Hf(s) 0.23 5.25 0.05"}}, "run_times": ["a search for a fragment's poses with the learned potential PET-MAD (86 atoms): 404 s on 16 vCPUs (AMD EPYC).", "a search for a step's saddles with the learned potential PET-MAD (86 atoms): 833 s on 16 vCPUs (AMD EPYC).", "rev-vdW-DF2 search for a saddle and its ends in our DFT code, with the learned potential PET-MAD choosing the steps (86 atoms): 1,099 s on 16 vCPUs (AMD EPYC).", "rev-vdW-DF2 relaxation of a slab in our DFT code (80 atoms): 41 s on 16 vCPUs (AMD EPYC).", "rev-vdW-DF2 single point on a slab in our DFT code, with a search for lower electronic states, 3 runs (80 to 86 atoms): 50 to 641 s each on 16 vCPUs (AMD EPYC, Intel Xeon).", "r²SCAN+rVV10 single point on a slab in our DFT code, with a search for lower electronic states, 2 runs (80 to 86 atoms): 185 to 304 s each on 16 vCPUs (AMD EPYC).", "optB88-vdW single point on a slab in our DFT code, with a search for lower electronic states, 2 runs (80 to 86 atoms): 68 to 106 s each on 16 vCPUs (AMD EPYC).", "RPBE single point on a slab in our DFT code, with a search for lower electronic states, 2 runs (80 to 86 atoms): 60 to 98 s each on 16 vCPUs (AMD EPYC, Intel Xeon).", "searches for saddles and their ends with a learned potential, and not DFT (86 atoms): 22 s on one shared H100.", "rev-vdW-DF2 force constants of an adsorbate by finite differences in our DFT code (86 atoms): 1,090 s on 16 vCPUs (Intel Xeon)."]}